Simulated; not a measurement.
{"formula": "BaAgCuCl5", "space_group": "C2/c", "property": "band gap", "method": {"name": "HSE06, without phonons or spin–orbit coupling", "program": "dft", "known_error": "In our tests on 44 magnetic insulators of 3d metals, HSE06 missed the measured gap, mostly an edge of absorption, by 0.7 eV on average, and was usually too wide."}, "notes": ["HSE06's band edges were sought on its k-mesh, at points where the ground state's bands lie at or near their edges, and where its own levels pointed to a narrower gap. So a place that symmetry doesn't fix is usually taken from those bands, and is only rough.", "Coordinates of k are in the reciprocal axes of the conventional cell.", "The remaining notes are on the crystal's structure and ground state.", "r²SCAN binds monovalent Cu in halides too weakly against divalent Cu and the metal, by 0.3 to 0.5 eV for each Cu atom in our tests against measurement. So it makes the real CuCl, CuBr and CuI unstable, and halides with less Cu too stable.", "Without a U, r²SCAN+rVV10 can turn an insulating oxide or halide with moments into a metal.", "r²SCAN+rVV10 can give a metal moments that are too large, or that the real one lacks, and can choose the wrong order."], "caution": "The crystal's structure or ground state is in some doubt; see the notes after the results.", "values": {"band_gap_eV": 0.6, "gap_type": "indirect, but nearly direct", "valence_top_at": "near k = (0.5, 0, −0.04)", "conduction_bottom_at": "near k = (0.62, 0, −0.27)", "least_direct_gap_eV": 0.63, "least_direct_gap_at": "near k = (0.5, 0, −0.08)", "sizes_of_the_largest_moments_within_atomic_spheres_μB": {"Cu": 0.63}}, "structure": {"cell": {"a": 8.193, "b": 12.346, "c": 8.775, "beta": 111.34}, "sites": [["Ag", "4a", 0, 0, 0], ["Ba", "4e", 0, 0.3414, 0.25], ["Cu", "4e", 0, 0.664, 0.25], ["Cl", "4e", 0, 0.0892, 0.25], ["Cl", "8f", 0.1017, 0.2219, 0.6044], ["Cl", "8f", 0.167, 0.4459, 0.9533]], "relaxed_in": "r²SCAN+rVV10", "starting_structure": "a calculated one from the Alexandria database"}, "ground_state": {"method": "r²SCAN+rVV10", "program": "dft", "energy_above_hull_meV_per_atom": 65, "band_gap_eV": 0.0, "magnetic_order": "antiferromagnetic", "kind_of_order_is_decided_in_this_method": false}, "notes_on_the_results": {"notes": ["At their nearest, the two edges' k-points lie 0.17 Å⁻¹ apart.", "The structure was relaxed as a metal's, since r²SCAN+rVV10 leaves it no gap.", "The remaining notes are on the crystal's structure and ground state.", "The magnetic order is undecided, since the lowest states are too close to rank with confidence."]}, "run_times": {"this_property": ["HSE06 single point with band energies, 5 runs (16 atoms, 45 k-points, spin-polarised): from 50 s (bands at 11 k-points) to 67 s (bands at 8 k-points) on 32 vCPUs (AMD EPYC), summing to 4.7 min.", "PBEsol+U single point, 2 runs (16 atoms, 9 k-points, spin-polarised): 8 s each on 4 vCPUs (AMD EPYC).", "PBEsol+U search for the lowest filling of the orbitals (16 atoms, 9 k-points, spin-polarised, light settings): 13 s on 4 vCPUs (AMD EPYC).", "Together these used 2.5 vCPU-hours."]}}